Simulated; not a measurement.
{"formula": "LaScC", "space_group": "Pmmn", "property": "Bader charges", "method": {"name": "r²SCAN+rVV10, with Bader's analysis of the density", "program": "our DFT code", "known_error": "In our tests on over 100 crystals, our DFT code's and VASP's mean charges of an element differed by 0.01 e in the median, and by about 0.3 e at most, in perchlorates, where our DFT code's match a calculation with all the electrons."}, "notes": ["A Bader charge is not an oxidation state: in a salt it's usually smaller, and in an alloy it also counts how the atoms share the space.", "Our own script averages the atoms' charges, and gives any maximum of the density on a bond between two like atoms of a non-metal or metalloid to those atoms.", "Electrons between the atoms, as in an electride, count as an atom's unless the density has a maximum there."], "values": {"mean_charges_e": {"La": 0.8, "Sc": 1.44, "C": -2.24}, "mean_basin_volumes_Å3": {"La": 35.3, "Sc": 14.3, "C": 19.5}}, "structure": {"origin_choice": 2, "cell": {"a": 3.548, "b": 4.616, "c": 8.433}, "sites": [["La", "2a", 0.25, 0.25, 0.18], ["Sc", "2a", 0.25, 0.25, 0.572], ["C", "2b", 0.25, 0.75, 0.6044]], "relaxed_in": "r²SCAN+rVV10", "starting_structure": "a calculated one from the Alexandria database"}, "ground_state": {"method": "r²SCAN+rVV10", "program": "our DFT code", "energy_above_hull_meV_per_atom": 50, "magnetic_order": "none"}, "run_times": {"this_property": ["Our DFT code, r²SCAN+rVV10 single point with Bader charges (6 atoms, 630 k-points): 21 s on 4 vCPUs (AMD EPYC)."]}}